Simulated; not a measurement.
{"material": "amorphous Si₆₁Ca₃₉ oxynitride with 45% N", "nominal_atomic_percent": {"Ca": 16.85, "N": 25.56, "O": 31.23, "Si": 26.36}, "how_its_cells_were_made": "The learned potential PET-MAD-S 1.6 cooled 6 melts of about 102 atoms (starting temperature 3400 to 4100 K) at 75 to 91 K/ps, with its pressure corrected to DFT's, to 45% of their starting temperature, and then to 300 K in a few ps. VASP, in r²SCAN+rVV10 without spin, then relaxed each glass's atoms and volume at 0 K. Springs kept the hot anions from pairing. So fast a quench leaves more disorder than a real glass has, and the composition may really crystallise or unmix.", "cell": "Number 1 of 6. One cell's values scatter about the glass's.", "atoms_in_the_cell": {"Ca": 17, "N": 26, "O": 32, "Si": 27}, "structure": {"method": "A learned potential's quench, last relaxed in r²SCAN+rVV10 by our DFT code.", "cubic_cell_side_angstrom": 11.014, "positions_angstrom": {"Ca": [[9.73, 5.81, 6.45], [2.29, 10.2, 4.44], [3.18, 6.16, 3.15], [8.54, 10.35, 5.79], [9.47, 6.24, 10.87], [6.35, 10.13, 2.58], [1.52, 2.21, 10.72], [3.57, 4.38, 7.73], [3.85, 8.33, 7.24], [6.77, 9.99, 9.01], [0.13, 2.71, 5.25], [9.75, 8.84, 8.88], [8.48, 3.07, 0.49], [4.89, 4.91, 0.02], [7.16, 3.37, 5.57], [1.88, 8.43, 0.68], [5.55, 1.96, 8.32]], "N": [[10.62, 9.67, 6.55], [4.61, 0.18, 1.63], [5.18, 7.65, 3.36], [2.52, 3.1, 4.53], [0.61, 0.01, 8.96], [0.09, 7.09, 5.13], [6.9, 0.81, 4.49], [0.06, 7.3, 7.75], [8.93, 0.0, 10.21], [7.6, 8.7, 4.37], [9.56, 1.33, 3.9], [10.18, 10.39, 1.88], [7.58, 6.18, 3.17], [8.0, 8.58, 1.59], [9.96, 7.76, 2.8], [9.5, 4.78, 1.81], [2.78, 2.45, 1.61], [4.89, 2.36, 3.4], [7.47, 3.27, 3.01], [7.84, 3.21, 7.85], [2.91, 10.41, 10.69], [4.1, 0.97, 5.66], [9.73, 1.04, 7.53], [10.35, 1.71, 1.09], [1.39, 0.88, 6.27], [5.15, 5.01, 2.5]], "O": [[5.35, 0.48, 9.91], [4.95, 3.52, 5.92], [10.46, 3.75, 7.14], [7.45, 5.94, 7.7], [0.51, 3.34, 2.99], [3.25, 2.16, 8.0], [5.61, 4.32, 8.89], [7.88, 7.92, 10.08], [2.84, 4.24, 10.02], [7.95, 8.58, 7.4], [9.1, 4.49, 4.68], [0.82, 4.43, 0.62], [5.65, 7.97, 8.54], [5.2, 9.67, 5.11], [5.88, 7.33, 6.09], [0.86, 5.87, 2.8], [1.65, 8.27, 3.03], [5.75, 9.31, 0.16], [2.76, 6.43, 7.93], [1.02, 6.29, 10.0], [3.11, 10.56, 7.9], [1.98, 8.56, 9.16], [7.94, 4.79, 10.11], [1.17, 0.96, 3.24], [7.86, 0.83, 1.76], [2.91, 6.24, 0.79], [10.06, 2.49, 9.51], [10.53, 8.3, 0.17], [2.05, 8.66, 6.03], [6.37, 0.16, 7.03], [6.15, 6.79, 0.87], [5.5, 2.81, 1.05]], "Si": [[4.56, 10.66, 0.05], [1.99, 5.3, 10.87], [5.81, 3.49, 2.57], [8.51, 4.71, 3.19], [2.91, 0.96, 6.97], [0.4, 7.33, 3.54], [0.1, 4.61, 2.08], [6.01, 6.42, 2.53], [0.19, 0.1, 7.13], [4.08, 2.58, 4.89], [9.47, 2.76, 7.91], [6.92, 8.14, 0.33], [7.97, 1.51, 3.36], [10.08, 0.81, 9.27], [9.76, 8.82, 1.5], [1.45, 7.07, 8.6], [9.28, 0.4, 0.81], [2.16, 10.22, 9.23], [6.78, 7.47, 7.52], [5.68, 0.22, 5.55], [8.3, 7.75, 3.19], [0.49, 8.22, 6.31], [6.01, 8.24, 4.71], [1.95, 2.51, 3.06], [10.63, 0.92, 2.63], [4.31, 1.79, 1.86], [7.21, 4.58, 8.67]]}}, "density": {"method": "The volume that VASP's r²SCAN+rVV10 gave after the learned potential's quench.", "known_error": "It was 4% from the measured density (root mean square) in 45 oxide glasses and dense films.", "g_per_cm3": 2.88}, "thermal_conductivity": {"method": "Calculated by the harmonic theory of Allen and Feldman, in r²SCAN+rVV10 without spin, by our plane-wave PAW DFT code. That relaxed the cell's atoms again at its volume, to 0.003 eV/Å, and found its force constants by perturbation theory, at 500 eV and Γ. They were interpolated to 4×4×4 wavevectors, with the long-ranged forces of the Born charges. A mode's diffusivity sums its couplings to the others by the heat flux, and we gave that sum's delta function a Gaussian's standard deviation of 1.4 meV, which is four spacings of the lower half of the modes. The modes have Bose–Einstein statistics, and the structure is frozen at every temperature. Anharmonicity, the long free paths of sound waves, any electrons' heat and a film's interfaces are left out.", "known_error": "It usually reads low, and it failed its check on films. For about 55 bulk oxide glasses at room temperature, it gave a median 0.8 of the measured value, and 0.65 to 1.1 for eight in ten. About a quarter of those were measured as diffusivities, which we multiplied by our own heat capacities. For 19 oxide and nitride films the median was 0.8 too, but that range was 0.5 to 1.6, and it predicted the changes between one laboratory's films no better than assuming none. In–Zn and In–Ga–Zn oxides read 0.45 to 0.75, and no oxide of Hf or Zr could be checked. Other temperatures are nearly unchecked, and the cold values can be much lower still, as Si₃N₄'s was at 100 K.", "at_300_k_w_per_m_k": 0.927, "along_x_y_and_z_at_300_k_w_per_m_k": [0.881, 1.04, 0.858], "by_temperature_w_per_m_k": {"100 K": 0.452, "150 K": 0.642, "200 K": 0.771, "250 K": 0.862, "300 K": 0.927, "400 K": 1.01, "500 K": 1.07, "600 K": 1.1}}, "dielectric_response": {"method": "Perturbation theory in r²SCAN+rVV10 by our DFT code, on a shifted 2×2×2 mesh, with the ions' part from the harmonic modes at Γ. One soft mode can dominate that part in a cell.", "known_error": "These weren't themselves checked against measurements. In 356 oxide cells both constants were a median 2% above those of a method in VASP, whose static constant erred by about 25% against measured oxides. That one was 1.6 to 1.8 times too high for five of nine films with much La or Zr, and only 0.4 to 0.6 of the four highest measured constants, those of Nb₂O₅, SrTa₂O₆, LaLuO₃ and a bismuth borate.", "electronic_dielectric_constant": 3.25, "static_dielectric_constant": 9.47, "mean_born_charges_e": {"Ca": 2.4, "N": -2.28, "O": -1.97, "Si": 3.01}}, "run_times": ["r²SCAN+rVV10 relaxation, perturbation theory with a field and Allen–Feldman sums in our DFT code (102 atoms): 424 s on 16 vCPUs (AMD EPYC)."]}